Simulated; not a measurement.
{"formula": "ScPd5B", "space_group": "P4/mmm", "property": "relaxed structure and formation energy", "method": {"name": "r²SCAN", "program": "dft", "known_error": "On alloys and other crystals with few anions or none in our tests, it missed measured formation enthalpies by 0.05 eV per atom and volumes by 1.5% on average. Its competing phases and elements may have used any of our builds. Put on one zero, their energies agreed within 0.13 meV per atom in nine of ten, but about one magnetic run in fifty ended in another state."}, "notes": ["A learned potential took the relaxation's first steps, and DFT finished it. No distortion of lower symmetry was looked for, except any that an order of spins or orbitals brings, so the crystal may be unstable against one.", "The hull is built from a list of measured and predicted phases of these elements, in the same method. Most of those were relaxed by a learned potential and then loosely by DFT, which in a few left the potential's cell as it was.", "In our tests the cohesive energies of 22 transition metals missed by 0.4 eV per atom on average, and a compound carries its elements' errors in proportion.", "The states at the Fermi level are averaged over about 0.1 eV.", "A label such as Pd1 counts that element's sites, in the structure's order.", "Our list of phases has no other structure of this formula, so none was compared."], "values": {"formation_energy_eV_per_atom": -0.553, "energy_above_hull_meV_per_atom": 61, "cohesive_energy_eV_per_atom": 4.94, "band_gap_eV": 0.0, "states_at_fermi_level_per_eV_per_atom": 0.39, "unenhanced_sommerfeld_coefficient_mJ_per_K2_per_mol_of_atoms": 0.91, "density_g_per_cm3": 9.76, "volume_Å3_per_atom": 14.29, "magnetic_order": "none", "dimensions_of_bonding": 3, "is_polar": false, "nearest_neighbours_Å": {"Pd–B": 2.32, "Sc–Pd": 2.7}, "neighbours": {"Sc": "12 Pd (4 at 2.70 and 8 at 2.84 Å) [cuboctahedron]", "Pd1": "4 Sc at 2.70 Å and 8 Pd at 2.84 Å [cuboctahedron]", "Pd2": "2 B at 2.32 Å (111° apart), 7 Pd (1 at 2.65, 4 at 2.70 and 2 at 2.84 Å) and 2 Sc at 2.84 Å", "B": "8 Pd at 2.32 Å [BPd₈ cube]"}, "shortest_distances_of_other_pairs_Å": {"Sc–Sc": 3.82}, "lowest_mixture_of_other_formulas": [{"formula": "ScPd3", "space_group": "Pm-3m", "share_of_atoms": 0.571, "formation_energy_eV_per_atom": -0.867, "structure_is_from": "the Materials Project"}, {"formula": "Pd2B", "space_group": "Pnnm", "share_of_atoms": 0.429, "formation_energy_eV_per_atom": -0.277, "structure_is_from": "the Materials Project"}], "energy_above_that_mixture_meV_per_atom": 61}, "structure": {"cell": {"a": 3.821, "c": 6.852}, "sites": [["Sc", "1a", 0, 0, 0], ["Pd", "1c", 0.5, 0.5, 0], ["Pd", "4i", 0, 0.5, 0.3068], ["B", "1d", 0.5, 0.5, 0.5]], "relaxed_in": "r²SCAN", "before_relaxation": {"source": "a calculated one from the Alexandria database", "space_group": "P4/mmm", "cell": {"a": 3.863, "c": 6.885}, "sites": [["Sc", "1a", 0, 0, 0], ["Pd", "1c", 0.5, 0.5, 0], ["Pd", "4i", 0, 0.5, 0.3066], ["B", "1d", 0.5, 0.5, 0.5]]}}, "notes_on_the_results": {"notes": ["The formation energy is relative to hcp Sc (ferromagnetic in r²SCAN, unlike the real metal; the moments lower that metal by about 40 meV per Sc atom), fcc Pd (ferromagnetic in r²SCAN, unlike the real metal; the moments lower that metal by about 10 meV per Pd atom) and α-rhombohedral B.", "No lower state came from starting with parallel spins."]}, "run_times": {"relaxation_and_ground_state": ["The learned potential PET-MAD, first guess at the structure, which DFT may not use (7 atoms): 19 s on 4 vCPUs (Intel Xeon).", "r²SCAN single point, 5 runs (7 atoms): from 6 s (405 k-points, light settings) to 10 s (405 k-points, spin-polarised, light settings) on 4 vCPUs, summing to 41 s.", "r²SCAN relaxation (7 atoms, 384 k-points, 6 steps): 14 s on 4 vCPUs (AMD EPYC).", "r²SCAN single point with band energies (7 atoms, 400 k-points, bands at 209 k-points): 12 s on 4 vCPUs (Intel Xeon).", "Together these used 5.7 vCPU-minutes."]}}